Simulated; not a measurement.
{"formula": "Ba2YFe3O8", "space_group": "P4/mmm", "property": "surface energy and band edges", "of": {"face": "(1 0 1)", "terminations": ["O, with YFeO at 0.44 Å beneath it as cut", "O, with BaFe at 0.58 Å beneath it as cut"]}, "method": {"name": "r²SCAN+U (U = 2.5 eV on Fe) on a slab, with HSE06 for the band edges that are marked so", "program": "dft", "known_error": "Magnets with a gap are untested, and on ten faces of other crystals ionisation energies were on average 0.8 eV too low in r²SCAN and 0.4 eV off in HSE06, and up to 1.7 and 1.1 too low. No slab in those tests had a U."}, "notes": ["The slab was started in the crystal's magnetic order, and no other was tried at the face.", "The band edges are the crystal's own, and leave out the face's states in the gap, which either side may hold.", "The moments are sizes, for each element's outermost atoms, however deep those lie. Each is within a sphere whose radius is about 0.4 of its atom's shortest bond, so a change in that bond at the face changes the value by that alone.", "The cut breaks 20.4 Ba–O (2.75 to 3.26 Å), 8.2 Fe–O (1.96 to 2.18 Å) and 4.1 Y–O (2.40 Å) bonds per nm², for the two new faces together.", "The slab's two sides differ, so its energy and stress are their means, and any pair of numbers is in the order of the terminations.", "With a U, the d or f electrons at a face may have several states, and no other was sought.", "The slab is bare and stoichiometric. A learned potential (PET-OMat) chose its cut and starting positions, from which r²SCAN+U relaxed it, with its middle held. A reconstruction may have been missed.", "The remaining notes are on the crystal's structure and ground state.", "In our tests on oxides, the gap in r²SCAN with a U missed measured ones by 0.5 eV on average, and was about as often too wide as too narrow.", "r²SCAN+U can choose the wrong magnetic order, or give one to a crystal that really has none."], "caution": "Some of these results are doubtful; see the notes after them.", "structure": {"cell": {"a": 3.924, "c": 11.835}, "sites": [["Ba", "2g", 0, 0, 0.3376], ["Y", "1a", 0, 0, 0], ["Fe", "1d", 0.5, 0.5, 0.5], ["Fe", "2h", 0.5, 0.5, 0.1599], ["O", "2e", 0, 0.5, 0.5], ["O", "2h", 0.5, 0.5, 0.3156], ["O", "4i", 0, 0.5, 0.1173]], "relaxed_in": "r²SCAN+U (U = 2.5 eV on Fe)", "starting_structure": "a calculated one from the Materials Project", "slab": {"atoms": 140, "thickness_A": 18.6, "surface_cell": {"a": 7.85, "b": 12.47, "gamma": 90.0}}}, "values": {"mean_surface_energy_J_per_m2": 1.17, "ionisation_energy_eV": [4.42, 3.88], "electron_affinity_eV": [2.95, 2.4], "ionisation_energy_hse06_eV": [5.01, 4.46], "electron_affinity_hse06_eV": [2.56, 2.01], "empty_surface_states_below_conduction_bottom_eV": 0.19, "mean_tensile_surface_stress_averaged_over_directions_N_per_m": 1.5, "outer_atoms_move_out_from_slab_middle_A": [{"O": -0.32}, {"O": -0.1}], "moment_within_spheres_of_topmost_atoms_μB": [{"Fe": 3.66}, {"Fe": 3.51}], "their_moment_within_spheres_in_the_crystal_μB": [{"Fe": 3.85}, {"Fe": 3.69}]}, "ground_state": {"method": "r²SCAN+U", "program": "dft", "energy_above_hull_meV_per_atom": 1, "magnetic_order": "antiferromagnetic"}, "notes_on_the_results": {"notes": ["Those differ slightly, which adds to the error of any difference between the runs, and can by itself fail a check.", "Another cut of this face gives 1.13 J/m²."]}, "run_times": {"this_property": ["The learned potential PET-OMat, first guess at the structure, which DFT may not use (28 atoms): 10 s on 4 vCPUs (AMD EPYC).", "The learned potential PET-OMat, screening and relaxations of candidate slabs, 8 runs: from 14 s (at most 96 atoms) to 6.2 min (at most 200 atoms, 7 faces) on 16 vCPUs (AMD EPYC), summing to 19 min.", "r²SCAN+U single point, 31 runs (spin-polarised): from 22 s (28 atoms, 63 k-points) to 24 min (168 atoms, 9 k-points, cell with vacuum) on 16 vCPUs (AMD EPYC), summing to 2.3 h.", "r²SCAN+U single point, 4 runs (28 atoms, spin-polarised): from 52 s to 79 s (both of those: 48 k-points) on 4 vCPUs (AMD EPYC), summing to 4.3 min.", "r²SCAN+U single point, 4 runs (spin-polarised, cell with vacuum): from 15 min (140 atoms, 35 k-points) to 48 min (168 atoms, 28 k-points) on 32 vCPUs (AMD EPYC), summing to 2.2 h.", "r²SCAN+U single point, 2 runs (140 atoms, spin-polarised, cell with vacuum): 22 min (9 k-points) and 1.8 h (49 k-points) on 32 vCPUs.", "r²SCAN+U relaxation in a fixed cell, 11 runs (spin-polarised, cell with vacuum): from 1.7 min (84 atoms, 6 k-points, 6 steps) to 24 min (168 atoms, 6 k-points, 9 steps) on 16 vCPUs (AMD EPYC), summing to 76 min.", "r²SCAN+U relaxation in a fixed cell, 2 runs (168 atoms, spin-polarised, cell with vacuum): 37 min (9 k-points, 17 steps) and 49 min (15 k-points, 9 steps) on 32 vCPUs (AMD EPYC).", "r²SCAN+U single point with band energies (168 atoms, 28 k-points, bands at 15 k-points, spin-polarised, cell with vacuum): 31 min on 32 vCPUs (AMD EPYC).", "r²SCAN+U single point with band energies (28 atoms, 25 k-points, bands at 1 k-point, spin-polarised): 27 s on 4 vCPUs (AMD EPYC).", "r²SCAN+U single point with band energies, 5 runs (spin-polarised, cell with vacuum): from 6.3 min (140 atoms, 6 k-points, bands at 14 k-points) to 18 min (168 atoms, 8 k-points, bands at 17 k-points) on 16 vCPUs (AMD EPYC), summing to 62 min.", "HSE06 single point with band energies (28 atoms, 25 k-points, bands at 2 k-points, spin-polarised): 63 s on 16 vCPUs (AMD EPYC).", "HSE06 single point, 2 runs (112 atoms, spin-polarised, cell with vacuum): 22 min (6 k-points) and 24 min (9 k-points) on 32 vCPUs (Intel Xeon).", "HSE06 single point, 4 runs (spin-polarised, cell with vacuum): from 3.4 min (84 atoms, 2 k-points) to 15 min (112 atoms, 3 k-points) on 16 vCPUs (AMD EPYC), summing to 29 min.", "Together these used 313 vCPU-hours.", "These runs were for 8 cuts of its faces together."]}}